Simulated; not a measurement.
{"formula": "PdH", "space_group": "Fm-3m", "property": "the elastic constants, and the bulk, shear and Young's moduli", "method": {"name": "small strains, starting from the crystal as relaxed in r²SCAN+D3", "program": "our DFT code", "run_in": "r²SCAN+D3", "as_run": ["Our DFT code strained the relaxed crystal, in r²SCAN+D3."], "in_general": "The cell is strained slightly along each independent direction, its atoms are relaxed, and the elastic constants are read from the stresses, in the ground state's own method and magnetic order. The moduli are Hill's means for a dense polycrystal at 0 K. They say how a perfect crystal gives at first, and nothing of when it yields or breaks. Our DFT code, VASP or ABINIT gives the forces and stresses, and our own scripts fit the constants to them. Outside our DFT code they also relax the atoms, and they correct VASP's stress for its cutoff."}, "notes": ["Our DFT code strained the relaxed crystal, in r²SCAN+D3."], "structure": {"cell": {"a": 4.077}, "sites": [["Pd", "4a", 0, 0, 0], ["H", "4b", 0.5, 0.5, 0.5]], "relaxed_in": "r²SCAN+D3", "starting_structure": "a measured one from the Crystallography Open Database"}, "values": {"bulk_modulus_in_GPa": 196, "shear_modulus_in_GPa": 43, "Young's_modulus_in_GPa": 121}, "notes_on_the_results": {"notes": ["Elastic constants in GPa (atoms relaxed under strains of about 2%): C₁₁ = 226, C₁₂ = 182, C₄₄ = 67.7.", "A polycrystal, by Hill's mean: bulk modulus 196 GPa, shear modulus 43.2 GPa, Young's modulus 121 GPa, Poisson's ratio 0.40."]}, "run_times": {"this_calculation": ["Our DFT code, r²SCAN+D3 relaxation in a fixed cell for the elastic constants, 2 runs (2 atoms, 28×28×28 k-mesh, 1 step): 6 s each on 16 vCPUs (AMD EPYC)."]}}